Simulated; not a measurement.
{"formula": "SrMnCr2O8", "space_group": "P-3m1", "property": "magnetic ordering temperature, exchange couplings and magnons", "method": {"name": "r²SCAN+U (U = 1.7 eV on Mn and 1 eV on Cr) fit to collinear orders' energies, with a classical Monte Carlo", "program": "The DFT code and UppASD 6.0.2", "known_error": "On oxides and fluorides with a U it was mostly too low, and came within a quarter of the measured ordering temperature for 7 of 9 in our first test but only 1 of 11 in a second, where it gave 0.1 to 2 times the measured one, and it was far too high for a ferromagnetic iodide."}, "notes": ["These values belong to the calculated collinear order, which may well not be the real one, and another order would have others.", "The couplings are from the energies of collinear orders, with the relaxed crystal held. 6 runs were made, in cells of up to 24 atoms. The k-meshes have 32 to 36 points.", "They are fitted to E = −Σ J e·e over pairs of unit vectors, so a positive J favours parallel spins. There are 3 couplings, out to 8.8 Å, which take in those of longer bonds. They have as many terms as there are energies, so nothing tests the fit.", "The model leaves out anisotropy, which can hold a collinear order against a small gain.", "The Curie–Weiss temperature is much rougher than an ordering temperature, and can have the wrong sign where couplings compete.", "A coupling's neighbours are the number of such pairs that an atom of its first site has, on average.", "With the same couplings, quantum spins S would have mean-field and Curie–Weiss temperatures (S + 1)/S times as large as these classical ones.", "With a U the couplings and magnons may still be too strong. Classical spins order too low, which can hide that in the temperature.", "The remaining notes are on the crystal's structure and ground state.", "In our tests on oxides of divalent Mn or Ni, the gap in r²SCAN with a U was mostly too narrow, by up to 1.8 eV.", "r²SCAN+U can choose the wrong magnetic order, or give one to a crystal that really has none."], "caution": "Some of these results are doubtful; see the notes after them.", "values": {"curie_temperature_K": null, "mean_field_temperature_K": 22, "curie_weiss_temperature_K": 22, "model_keeps_the_order": false, "magnon_bandwidth_meV": null, "mean_spins_with_what_they_induce_μB": {"Mn": 5.0}, "chief_couplings": [{"pair": "Mn–Mn", "distance_Å": 5.46, "neighbours": 6, "J_meV": 0.94}, {"pair": "Mn–Mn", "distance_Å": 6.91, "neighbours": 2, "J_meV": 0.0}, {"pair": "Mn–Mn", "distance_Å": 8.81, "neighbours": 12, "J_meV": 0.0}]}, "structure": {"cell": {"a": 5.464, "c": 6.912}, "sites": [["Sr", "1a", 0, 0, 0], ["Mn", "1b", 0, 0, 0.5], ["Cr", "2d", "1/3", "2/3", 0.2259], ["O", "2d", "1/3", "2/3", 0.992], ["O", "6i", 0.1677, 0.8323, 0.3005]], "relaxed_in": "r²SCAN+U (U = 1.7 eV on Mn and 1 eV on Cr)", "starting_structure": "a calculated one from the Alexandria database"}, "ground_state": {"method": "r²SCAN+U", "program": "dft", "energy_above_hull_meV_per_atom": 65, "magnetic_order": "ferromagnetic", "kind_of_order_is_decided_in_this_method": false}, "notes_on_the_results": {"notes": ["All of one atom's couplings add up to: Mn +5.64 meV.", "Cooled in UppASD, the model ends in another collinear order, 0.03 meV per spin below this order. That gain is 0.9% of the cooled state's energy. In that state the Mn–Mn pairs at 6.91 Å that are parallel in this order have a mean cosine of −1.00, and the Mn–Mn pairs at 8.81 Å that are parallel in this order have a mean cosine of −1.00.", "In a classical Monte Carlo (UppASD) the cooled state orders at 12 K, against 22 K in mean field. Since that state isn't the collinear order that was calculated, only the mean-field figure, which is nearly the same for both, is given as a value. In one direction its order has next to no stiffness, since its layers or chains are hardly coupled or since couplings cancel, and a lone layer or chain of such spins never quite orders. So the Monte Carlo's figure is only an estimate: the temperature at which the order spreads across the finite sample that was simulated, or across one of its layers. Whether and where the real crystal orders would depend on its anisotropy and on quantum fluctuations, which are left out.", "The remaining notes are on the crystal's structure and ground state.", "The magnetic order is undecided, since the lowest states are too close to rank with confidence.", "The gap depends on the order: in r²SCAN+U and on the same k-points, another state, with opposed spins and no net moment, has a gap that is 0.08 eV wider."]}, "run_times": {"this_property": ["r²SCAN+U single point, 4 runs (24 atoms, spin-polarised): from 10 s (36 k-points) to 12 s (32 k-points) on 16 vCPUs (AMD EPYC), summing to 45 s.", "r²SCAN+U single point, 2 runs (24 atoms, 36 k-points, spin-polarised): 17 to 20 s each on 4 vCPUs (AMD EPYC).", "UppASD, classical Heisenberg Monte Carlo temperature scan with the model's ground state (1 spin and 10 couplings per cell, supercells of some thousands of spins): 45 s on 16 vCPUs (AMD EPYC).", "Together these used 26 vCPU-minutes."]}}